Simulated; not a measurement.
{"formula": "SrPdAuGe2", "space_group": "I-4m2", "property": "plasma frequency and Fermi velocity", "method": {"name": "r²SCAN", "program": "The DFT code and BoltzTraP2 26.3.1", "known_error": "In our tests on 28 metals, its plasma frequencies missed the measured ones by 13% in the median and were mostly too high, most of all in the magnets Fe and FeSn, at 1.7 and 2.6 times the measured."}, "notes": ["BoltzTraP2 interpolated the bands from 180 irreducible k-points. The sums over the Fermi surface are at 300 K, without spin–orbit coupling. The plasma frequency is Drude's, unscreened. All electrons are taken to have one mean free path λ, which isn't calculated. Correlations that make electrons heavier are left out."], "values": {"plasma_frequency_eV": 5.23, "rms_fermi_velocity_1e5_m_per_s": 6.85, "resistivity_times_mean_free_path_1e-16_ohm_m2": 13.5, "lowest_plasma_frequency_eV": 4.91, "highest_plasma_frequency_eV": 5.82, "resistivity_times_mean_free_path_along_best_axis_1e-16_ohm_m2": 12.0, "resistivity_times_mean_free_path_along_worst_axis_1e-16_ohm_m2": 14.4}, "structure": {"cell": {"a": 4.476, "c": 10.273}, "sites": [["Sr", "2a", 0, 0, 0], ["Pd", "2c", 0, 0.5, 0.25], ["Au", "2d", 0, 0.5, 0.75], ["Ge", "4e", 0, 0, 0.3754]], "relaxed_in": "r²SCAN", "starting_structure": "a calculated one from the Alexandria database"}, "ground_state": {"method": "r²SCAN", "program": "dft", "energy_above_hull_meV_per_atom": 11, "magnetic_order": "none"}, "notes_on_the_results": {"notes": ["The plasma frequency is 4.91 eV in the ab plane and 5.82 along c, with a root mean square of 5.23. On their own k-mesh, these sums have 0.46 states per eV and atom at the Fermi level.", "The resistivity times λ is 14.4 × 10⁻¹⁶ Ω m² in the ab plane and 12.0 along c, with a harmonic mean of 13.5."]}, "run_times": {"this_property": ["r²SCAN single point with band energies, 3 runs (5 atoms, 512 k-points): from 19 s (bands at 89 k-points) to 34 s (bands at 320 k-points) on 4 vCPUs (AMD EPYC), summing to 78 s.", "BoltzTraP2, band interpolation and Boltzmann transport, 2 runs (5 atoms, 4 bands): 9 s (89 irreducible k-points) and 12 s (180 irreducible k-points) on 4 vCPUs (AMD EPYC).", "Together these used 6.6 vCPU-minutes."]}}